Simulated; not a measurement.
{"formula": "Gd2ZnO4", "space_group": "C2/m", "property": "surface energy and band edges", "of": {"face": "(0 0 1)", "termination": "O, with Gd at 0.99 Å beneath it as cut"}, "method": {"name": "r²SCAN on a slab, with HSE06 for the band edges that are marked so", "program": "dft", "known_error": "Magnets with a gap are untested, and on ten faces of other crystals ionisation energies were on average 0.8 eV too low in r²SCAN and 0.4 eV off in HSE06, and up to 1.7 and 1.1 too low."}, "notes": ["The slab was started in the crystal's magnetic order, and no other was tried at the face.", "The band edges are the crystal's own, and leave out the face's states in the gap.", "The moments are sizes, for each element's outermost atoms, however deep those lie. Each is within a sphere whose radius is about 0.4 of its atom's shortest bond, so a change in that bond at the face changes the value by that alone.", "The cut breaks 8.2 Gd–O (2.26 Å) bonds per nm², for the two new faces together.", "The slab's atoms weren't shaken in DFT, so any distortion that orders the orbitals at the face may have been missed. In our tests with a U on six faces whose ions have a choice of orbitals, shaking lowered two surface energies, by 12 and 23%.", "The slab is bare and stoichiometric. A learned potential (PET-OMat, with Tb for Gd) chose its cut and starting positions, from which r²SCAN relaxed it, with its middle held. A reconstruction may have been missed.", "The remaining notes are on the crystal's structure and ground state.", "The gap in r²SCAN is typically 20 to 30% too narrow, by our tests.", "r²SCAN can choose the wrong magnetic order, or give one to a crystal that really has none."], "caution": "The crystal's structure or ground state is in some doubt; see the notes after the results.", "structure": {"cell": {"a": 13.507, "b": 3.605, "c": 9.823, "beta": 120.53}, "sites": [["Gd", "4i", 0.1136, 0, 0.4515], ["Gd", "4i", 0.3444, 0, 0.1867], ["Zn", "4i", 0.3458, 0, 0.7865], ["O", "4i", 0.0796, 0, 0.6546], ["O", "4i", 0.2551, 0, 0.3655], ["O", "4i", 0.2966, 0, 0.9298], ["O", "4i", 0.4525, 0, 0.7212]], "relaxed_in": "r²SCAN", "starting_structure": "a guess, made by putting other elements into another crystal's structure, and relaxing or resizing it with learned potentials", "slab": {"atoms": 84, "thickness_A": 25.4, "surface_cell": {"a": 3.61, "b": 13.51, "gamma": 90.0}}}, "values": {"surface_energy_J_per_m2": 0.8, "ionisation_energy_eV": 6.13, "electron_affinity_eV": 2.67, "ionisation_energy_hse06_eV": 6.84, "electron_affinity_hse06_eV": 2.26, "gap_at_face_eV": 3.3, "filled_surface_states_above_valence_top_eV": 0.16, "tensile_surface_stress_averaged_over_directions_N_per_m": 0.8, "outer_atoms_move_out_from_slab_middle_A": {"O": -0.08}, "moment_within_spheres_of_topmost_atoms_μB": {"Gd": 6.84}, "their_moment_within_spheres_in_the_crystal_μB": {"Gd": 6.85}}, "ground_state": {"method": "r²SCAN", "program": "dft", "energy_above_hull_meV_per_atom": 53, "magnetic_order": "antiferromagnetic", "kind_of_order_is_decided_in_this_method": false}, "notes_on_the_results": {"notes": ["The remaining notes are on the crystal's structure and ground state.", "The magnetic order is undecided, since the lowest states are too close to rank with confidence."]}, "run_times": {"this_property": ["The learned potential PET-OMat, first guess at the structure, which DFT may not use (28 atoms): 16 s on 4 vCPUs (AMD EPYC).", "The learned potential PET-OMat, screening and relaxations of candidate slabs, 5 runs: from 13 s (at most 96 atoms) to 5.3 min (at most 194 atoms, 9 faces) on 16 vCPUs, summing to 12 min.", "r²SCAN relaxation in a fixed cell, 8 runs (spin-polarised, cell with vacuum): from 38 s (28 atoms, 10 k-points, 6 steps) to 8.1 min (224 atoms, 2 k-points, 5 steps) on 16 vCPUs, summing to 28 min.", "r²SCAN single point, 14 runs (spin-polarised): from 7 s (28 atoms, 54 k-points) to 11 min (224 atoms, 4 k-points, cell with vacuum) on 16 vCPUs, summing to 34 min.", "r²SCAN single point (28 atoms, 8 k-points, spin-polarised, cell with vacuum): 28 s on 4 vCPUs (AMD EPYC).", "r²SCAN single point with band energies, 4 runs (spin-polarised, cell with vacuum): from 2.9 min (56 atoms, 18 k-points, bands at 21 k-points) to 34 min (224 atoms, 4 k-points, bands at 14 k-points) on 16 vCPUs, summing to 51 min.", "r²SCAN single point with band energies (28 atoms, 18 k-points, bands at 1 k-point, spin-polarised): 28 s on 4 vCPUs (Intel Xeon).", "HSE06 single point, 4 runs (spin-polarised): from 25 s (28 atoms, 18 k-points) to 16 min (140 atoms, 2 k-points, cell with vacuum) on 16 vCPUs, summing to 24 min.", "HSE06 single point, out of memory (140 atoms, 2 k-points, spin-polarised, cell with vacuum): 20 s on 16 vCPUs (AMD EPYC).", "Together these used 40 vCPU-hours.", "These runs were for 4 cuts of its faces together."]}}